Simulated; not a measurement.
{"formula": "CsMgPO4·6H2O", "space_group": "F-43m", "property": "electric field gradients and quadrupole couplings", "method": {"name": "r²SCAN", "program": "dft", "known_error": "In our tests on 74 crystals, 83 quadrupole couplings of various elements lay typically 10% from the measured ones, and within 25% four times in five, though small ones can be far off."}, "notes": ["The gradients are for atoms at rest. Vzz is the tensor's principal value of largest size. A coupling is the size of eQVzz/h, for the isotope's tabulated quadrupole moment Q (Stone, IAEA, INDC(NDS)-0833, 2021). A site's number counts its element's sites in the structure's order.", "Our tests had no ²H. Where water or a CH₃, NH₃ or NH₄ group turns, a measured coupling is an average, and can be far smaller.", "The remaining notes are on the crystal's structure and ground state.", "The gap in r²SCAN is typically 20 to 30% too narrow, by our tests."], "caution": "Some of these results are doubtful; see the notes after them.", "structure": {"cell": {"a": 10.019}, "sites": [["Cs", "4a", 0, 0, 0], ["Mg", "4c", 0.25, 0.25, 0.25], ["H", "48h", 0.1922, 0.1922, 0.5117], ["P", "4b", 0.5, 0.5, 0.5], ["O", "16e", 0.5891, 0.5891, 0.5891], ["O", "24g", 0.0439, 0.25, 0.25]], "relaxed_in": "r²SCAN", "starting_structure": "a measured one from the Crystallography Open Database"}, "values": {"sites": {"Cs": {"Vzz_1e21_V_per_m2": 0.0}, "Mg": {"Vzz_1e21_V_per_m2": 0.0}, "H": {"Vzz_1e21_V_per_m2": 2.94, "asymmetry": 0.15, "isotope": "2H", "quadrupole_coupling_size_MHz": 0.203, "highest_NQR_line_MHz": 0.16}, "P": {"Vzz_1e21_V_per_m2": 0.0}, "O1": {"Vzz_1e21_V_per_m2": 8.47, "asymmetry": 0.0, "Vzz_axis": "along ⟨111⟩ (towards a neighbouring P)", "isotope": "17O", "quadrupole_coupling_size_MHz": 5.24, "highest_NQR_line_MHz": 1.57}, "O2": {"Vzz_1e21_V_per_m2": -12.5, "asymmetry": 0.82, "Vzz_axis": "along ⟨110⟩", "isotope": "17O", "quadrupole_coupling_size_MHz": 7.76, "highest_NQR_line_MHz": 2.12}}}, "ground_state": {"method": "r²SCAN", "program": "dft", "energy_above_hull_meV_per_atom": 0, "magnetic_order": "none"}, "notes_on_the_results": {"notes": ["By Löwdin's projections, O1's p orbital along the axis of Vzz holds 1.56 electrons, and the two across it 1.77 each on average; O2's p orbital along the axis of Vzz holds 1.93 electrons, and the two across it 1.61 each on average. These counts move charge from anions to cations, so they compare only between sites with like neighbours, and to about 0.03 electron. In our tests such counts followed large changes of a gradient, but not always those of about 10%.", "Where the asymmetry is near 1, Vzz's sign and axis say little."]}, "run_times": {"this_property": ["r²SCAN single point with electric field gradients (25 atoms, 6×6×6 k-mesh): 12 s on 4 vCPUs (AMD EPYC).", "r²SCAN single point (25 atoms, 6×6×6 k-mesh): 13 s on 4 vCPUs (AMD EPYC).", "Together these used 1.7 vCPU-minutes."]}}